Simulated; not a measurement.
{"formula": "TiCoSb", "space_group": "F-43m", "property": "sound speeds, the Debye temperature, and rough estimates of the thermal conductivity", "method": {"name": "Christoffel's equation for sound, starting from the crystal as relaxed in revPBE", "program": "dft", "run_in": "revPBE", "by_quantity": ["Debye temperature, longitudinal speed of sound, transverse speed of sound: revPBE, from the elastic constants"], "in_general": "The elastic constants, from strained cells in the ground state's own method, give the speeds and the Debye temperature. Cahill's model gives the conductivity of a glass, and Slack's formula a rough one for the crystal, with no scattering calculated and the anharmonicity guessed from Poisson's ratio. In our test on 51 measured crystals, with r²SCAN's elastic constants, Slack's was typically off by a factor of 2.6, either way. The ground state's own program gives the stresses. Our own scripts fit the elastic constants to them, and apply the published formulas."}, "structure": {"cell": {"a": 5.924}, "sites": [["Ti", "4a", 0, 0, 0], ["Co", "4c", 0.25, 0.25, 0.25], ["Sb", "4b", 0.5, 0.5, 0.5]], "relaxed_in": "revPBE", "starting_structure": "a calculated one from the Materials Project"}, "values": {"longitudinal_sound_speed_of_a_polycrystal_in_km/s": 5.65, "shear_sound_speed_of_a_polycrystal_in_km/s": 3.18, "Debye_mean_of_the_sound_speeds_in_km/s": 3.53, "highest_sound_speed_in_any_direction_in_km/s": 5.84, "lowest_sound_speed_in_any_direction_in_km/s": 3.02, "acoustic_impedance_of_a_polycrystal_in_MRayl": 41.2, "Debye_temperature_from_the_elastic_constants_in_K": 406, "least_lattice_thermal_conductivity_at_300_K_by_Cahill's_model_in_W/(m_K)": 0.89, "lattice_thermal_conductivity_at_300_K_by_Slack's_formula_in_W/(m_K)": 26.2}, "notes_on_the_results": {"notes": ["Sound, from the elastic constants by the DFT code's revPBE: in a polycrystal 5.65 km/s lengthwise and 3.18 in shear, from a bulk modulus of 135 GPa, a shear modulus of 73.6 GPa and a density of 7.30 g/cm³. Its acoustic impedance is 41.2 MRayl.", "The three waves' speeds in km/s are 5.84, 3.02 and 3.02 along a. Over all directions they range from 3.02 to 5.84.", "Debye temperature: 406 K, from a mean speed of 3.53 km/s, which is over the single crystal's directions and weights the slowest waves most.", "Cahill's model gives 0.89 W/(m K) at 300 K for the conductivity that its lattice would have as a glass, which is roughly the least that it could have.", "Slack's formula gives 26 W/(m K) at 300 K, for 3 atoms in the primitive cell and a Grüneisen parameter of 1.60, which is only guessed from Poisson's ratio, 0.27. No scattering of phonons was calculated."]}, "run_times": {"this_calculation": ["revPBE relaxation in a fixed cell for the elastic constants, 2 runs (3 atoms, 7×7×7 k-mesh, 3 steps): 7 s each on 4 vCPUs."]}}